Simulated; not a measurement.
{"formula": "PdSe", "space_group": "P4_2/mbc", "property": "orbital make-up of the electronic states", "method": {"name": "r²SCAN, with Löwdin's projections of the states", "program": "our DFT code", "known_error": "In our tests on 61 crystals, our DFT code and VASP agreed within 0.05 eV on a centre and 1 point on a share nine times in ten, but another choice of orbitals often changes a share by 10 to 60% of itself, and typically moves a centre by 0.1 eV, or by 0.3 for an early metal's d and 0.7 for a metal's p."}, "notes": ["Our DFT code projects the states on free atoms' orbitals, made orthogonal by Löwdin's method, and our own script averages over energy, so counts and shares are approximate.", "A shell's centre is the mean energy of the middle 80% of its filled states, over all its element's atoms, and its marks are the means around their 10% and 90% points. Its count includes its share of the bonds, so a formally empty shell has one too.", "Energies are from the valence-band top, and states are counted down to −12 eV, or −17 for Se 4p. A shell may have gaps between its marks, so its centre is a mean and needn't be a level. Weight in a distant band can pull a mark far out, and the centre too.", "The shares of the highest filled and the lowest empty state are means over any states that are degenerate with them. Those within 0.3 eV can differ, since a flatter band nearby can outweigh that state.", "The rest of the states lies in shells that aren't named, such as most elements' outer s, or in no orbital, as between the atoms. Most metals' empty p shells aren't projected on, so their neighbours' counts and shares take in part of that weight.", "These states are calculated without spin–orbit coupling, which would split Se 4p."], "caution": "The crystal's structure or ground state is in some doubt; see the notes after the results.", "values": {"filled_shells": {"Pd 4d": {"electrons_per_atom": 9.0, "centre_eV": -2.35, "lower_mark_eV": -4.8, "upper_mark_eV": -0.8}, "Se 4p": {"electrons_per_atom": 4.3, "centre_eV": -3.36, "lower_mark_eV": -5.5, "upper_mark_eV": -0.6}}, "shares_within_0.3_eV_of_the_valence_band_top_percent": {"Pd 4d": 48, "Se 4p": 45, "the rest": 6}, "shares_within_0.3_eV_of_the_conduction_band_bottom_percent": {"Pd 4d": 46, "Se 4p": 39, "the rest": 16}, "shares_of_the_highest_filled_state_percent": {"Se 4p": 58, "Pd 4d": 37, "the rest": 5}, "shares_of_the_lowest_empty_state_percent": {"Pd 4d": 49, "Se 4p": 30, "the rest": 21}}, "structure": {"cell": {"a": 11.688, "c": 7.057}, "sites": [["Pd", "8g", 0.1128, 0.6128, 0.25], ["Pd", "8h", 0.0448, 0.1303, 0], ["Pd", "8h", 0.2314, 0.3578, 0], ["Se", "8g", 0.4036, 0.9036, 0.25], ["Se", "16i", 0.1103, 0.823, 0.2245]], "relaxed_in": "r²SCAN", "starting_structure": "a measured one from the Crystallography Open Database"}, "ground_state": {"method": "r²SCAN", "program": "our DFT code", "energy_above_hull_meV_per_atom": 0, "magnetic_order": "none"}, "notes_on_the_results": {"notes": ["The remaining notes are on the crystal's structure and ground state.", "In r²SCAN, a gap as narrow as this crystal's is often half the real one, or less."]}, "run_times": {"this_property": ["Our DFT code, r²SCAN single point with density of states (48 atoms, 36 k-points, 200-point k-mesh for the density of states): 3.2 min on 16 vCPUs (AMD EPYC)."]}}